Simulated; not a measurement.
{"formula": "ZnPo", "space_group": "F-43m", "property": "dielectric response", "method": {"name": "r²SCAN perturbation theory for the field, and r²SCAN+rVV10 finite displacements for the vibrations, at 0 K", "program": "dft", "known_error": "In our tests against measurements, in r²SCAN, electronic permittivities were typically 5% off (81 crystals), but no tested crystal had Po."}, "notes": ["The remaining notes are on the crystal's structure and ground state.", "Nearly all the compounds of Po from which the hull is built are copies of like elements' compounds, so a missing competing phase is likelier than usual.", "Without spin–orbit coupling, the gap in r²SCAN+rVV10 of a compound of Pb, Bi or Po can be far wider than the real one, as it is in PbTe and Bi₂Te₃.", "With spin–orbit coupling a gap in r²SCAN+rVV10 is usually too narrow, so it needn't be nearer the real one than the gap without."], "caution": "Some of these results are doubtful; see the notes after them.", "structure": {"cell": {"a": 6.288}, "sites": [["Zn", "4a", 0, 0, 0], ["Po", "4c", 0.25, 0.25, 0.25]], "relaxed_in": "r²SCAN+rVV10", "starting_structure": "a measured one from the Crystallography Open Database"}, "values": {"static_permittivity": null, "electronic_permittivity": null, "ionic_permittivity": null, "refractive_index": null, "principal_refractive_indices": null, "birefringence": null, "reflectance_below_the_gap": null, "electronic_polarisability_Å3_per_formula_unit": null, "static_permittivity_tensor": null, "electronic_permittivity_tensor": null, "born_charges_e": null, "infrared_active_frequencies_cm-1": null, "permittivity_that_each_adds": null, "other_optical_frequencies_cm-1": null, "highest_polar_longitudinal_frequency_cm-1": null}, "ground_state": {"method": "r²SCAN+rVV10", "program": "dft", "energy_above_hull_meV_per_atom": 0, "magnetic_order": "none"}, "notes_on_the_results": {"notes": ["The numbers that follow are only as calculated, and are too unsure to count as results. In r²SCAN+rVV10 the least direct gap is only 0.17 eV, under our limit of 0.3 eV, below which the response to a field may not be converged.", "Electronic permittivity ε∞, with the ions held: 12.46. Well below the gap and above the vibrations, the mean gives a refractive index of 3.529. The least direct gap is only 0.17 eV in r²SCAN+rVV10, whose gaps are usually too narrow, and spin–orbit coupling is left out, so the electronic permittivity and the figures that follow from it may be far off.", "Born charges in e, as means over directions: Zn +2.21, Po −2.21.", "Static permittivity, with the ions free and the cell held: 15.4. The ions' part of the static permittivity comes from the vibration at 161 cm⁻¹, whose kinetic energy is 76% Zn and 24% Po.", "Optical vibrations at Γ, without the longitudinal shift, in cm⁻¹: 161* (×3). Those marked * are infrared-active. With the field that a long polar wave brings, the highest frequency in any direction is 180 cm⁻¹.", "Spin–orbit coupling closes the gap in r²SCAN+rVV10, so these values, which leave it out, may be far off."]}, "run_times": {"this_property": ["r²SCAN+rVV10 finite-difference Γ-point phonons with their ground state (2 atoms, 9×9×9 k-mesh): 26 s on 4 vCPUs (AMD EPYC 9R45).", "r²SCAN DFPT permittivity and Born charges with their ground state (2 atoms, 9×9×9 k-mesh, 12×12×12 non-uniform k-mesh for the field's response in a reduced basis): 1.7 min on 4 vCPUs (Intel Xeon 6975P-C).", "Together these used 8.6 vCPU-minutes."]}}